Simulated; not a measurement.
{"material": "amorphous HfAl₂O₅", "defect": "holes trapped by the film itself, singly and as a closed-shell pair", "method": "These results are calculated by density functional theory, in the hybrid HSE06 unless a key names another functional. The film is modelled by 6 periodic cells, with no surface, which were chosen from 8 for a low energy and a wide gap. First the learned potential PET-MAD-S 1.6 quenched them from the melt at about 70 K/ps, with springs to keep hot anions from pairing. r²SCAN then aged each by keeping whichever of over 100 local disturbances lowered it, and r²SCAN+rVV10 relaxed it to zero stress. Plain r²SCAN then relaxed its atoms once more. Each site is one cell, with the deepest trap that was found in it at each charge. A pair can lie elsewhere than a single carrier, or switch several bonds, so U needn't be one trap's. Our plane-wave PAW DFT code relaxed each charge at fixed volume and spin, first in r²SCAN (500 eV) from distorted starts and from the neighbouring charges' structures, and then in HSE06 (450 eV) from the best of those, at the k-point (¼, ¼, ¼), with Γ too for the band edges. Spin–orbit coupling and zero-point motion are left out. Charged cells have Kumagai and Oba's correction, and vertical levels that of Gake et al., both in our own code, with the film's dielectric constants from perturbation theory in r²SCAN, at Γ in one to three of its cells.", "known_error": "In our tests, mostly on vacancies, H and main-group guests in oxides and nitrides, a site's thermodynamic level in HSE06 moved by 0.05 eV in VASP at the same structures (root mean square), by 0.2 in a cell four times as large, and by 0.2 with 60% more starts, which moved a mean of six sites by 0.1. Most hardly moved, and a few by 1 eV or more. Those starts moved HSE06's vertical levels by 0.4 eV, and formation energies in both HSE06 and r²SCAN by 0.2, apart from two sites in Si₃N₄. Where we compared them, HSE06's gaps of such cells lay from about 1.5 eV under measured ones (SiO₂ and AlN) to about 1 over (Nb₂O₅), so whether a level near an edge is in a real film's gap isn't settled.", "check_against_measurements": "In HSE06, eleven vertical levels in amorphous oxides were 0.9 eV from measured absorption, photoemission and detrapping energies (root mean square), which misses our bar of 0.6, though an absorption also has the attraction that these leave out. The error in a change was 1.2 eV, against 2.1 for predicting none. HSE06's thermodynamic levels in two silicate glasses failed against redox potentials in melts: under 80% of pairs were in order, and changes were worse than predicting none. A melt compensates each charge and these cells don't, and the errors follow the defect's charge, by about 1 eV for each unit.", "definitions": "A level is the Fermi level at which two relaxed charges are equal in energy, whatever barrier lies between them. A vertical level keeps the atoms of its first charge, and has no attraction between electron and hole. Each method's edges are its own highest filled and lowest empty levels of the same cell with nothing added. They can be tail states, and they and the film's own traps can lie on the miscoordinated atoms that a fast quench leaves. U is the level at which a charge gains an electron less that at which it loses one. A carrier counts as spread if under about half of it lies in a sphere of 15 atoms' volume. So small a cell can't hold a shallow, hydrogen-like state. A state with no unpaired electron is spin-restricted. Each method has its own state of each charge, which is the lowest that it found, except that one with a spread carrier has to be 0.7 eV lower to count. Charges that weren't tried can be lower, as the film itself can trap further carriers. A bond is any contact within 0.45 Å of the covalent radii's sum that no third atom bridges at over 80°. An atom's spin or share is that in its Voronoi cell.", "charges_tried": ["+2", "+1", "0"], "site": "2 of 6", "the_host_cells_atoms_by_number_of_bonds_in_r2scan": {"Al": {"4": 13, "5": 8, "6": 7}, "Hf": {"6": 6, "7": 7, "8": 1}, "O": {"2": 2, "3": 49, "4": 19}}, "structure_before_relaxing_made_from_the_r2scan_host": {"lattice_angstrom": [[10.732, -0.236, -0.228], [-0.23, 10.615, 0.02], [-0.227, 0.023, 10.949]], "positions_angstrom": {"Al1": [4.7, 9.43, 9.65], "Al2": [2.92, 1.14, 8.83], "Al3": [5.49, 3.4, 0.52], "Al4": [5.31, 6.59, 3.25], "Al5": [2.24, 4.52, 8.93], "Al6": [5.73, 9.26, 7.14], "Al7": [6.22, 8.2, 0.74], "Al8": [2.58, 7.55, 4.81], "Al9": [5.25, 9.54, 4.17], "Al10": [9.05, 7.23, 0.06], "Al11": [7.95, 2.32, 3.15], "Al12": [4.5, 2.11, 3.25], "Al13": [7.86, 7.38, 3.32], "Al14": [5.04, 6.18, 6.59], "Al15": [5.91, 1.43, 9.15], "Al16": [9.43, 2.27, 7.7], "Al17": [-0.6, 1.37, 5.15], "Al18": [4.65, 0.27, 1.13], "Al19": [2.67, 4.89, 3.55], "Al20": [5.08, 3.78, 8.22], "Al21": [10.55, 3.86, 3.59], "Al22": [0.62, 2.43, 10.45], "Al23": [8.09, 4.91, 1.52], "Al24": [1.06, 1.83, 2.57], "Al25": [8.66, 4.99, 9.36], "Al26": [5.43, 4.01, 4.84], "Al27": [6.66, 6.83, 8.88], "Al28": [0.74, 5.28, 6.14], "Hf29": [8.53, -0.19, 9.1], "Hf30": [0.55, 10.45, 7.16], "Hf31": [2.9, 3.01, 6.3], "Hf32": [6.69, 1.67, 5.87], "Hf33": [3.79, 6.57, 0.07], "Hf34": [2.6, 7.97, 8.03], "Hf35": [10.46, 7.96, 4.89], "Hf36": [9.47, 9.7, 1.72], "Hf37": [1.23, 9.52, 10.48], "Hf38": [2.37, 10.08, 3.18], "Hf39": [0.43, 5.35, 0.76], "Hf40": [8.85, 2.06, 0.38], "Hf41": [9.8, 7.6, 8.19], "Hf42": [8.47, 5.2, 6.17], "O43": [7.37, 1.32, 10.04], "O44": [5.61, 3.12, 9.79], "O45": [8.56, 1.0, 2.12], "O46": [9.34, 3.96, -0.15], "O47": [6.26, 10.12, 8.63], "O48": [1.96, 6.53, 0.77], "O49": [9.52, 6.05, 1.44], "O50": [4.96, 7.33, 1.59], "O51": [9.13, 8.64, 3.42], "O52": [10.24, 9.81, 8.72], "O53": [1.07, 6.51, 4.94], "O54": [5.51, 7.72, 10.0], "O55": [2.69, 1.59, 3.19], "O56": [4.2, 3.96, 3.42], "O57": [10.38, 6.22, 6.79], "O58": [1.9, 4.11, 4.96], "O59": [4.45, 4.78, 0.48], "O60": [4.18, 9.16, 7.9], "O61": [0.35, -0.11, 5.1], "O62": [10.02, 4.21, 5.24], "O63": [8.95, 3.92, 7.9], "O64": [4.89, 0.15, 2.99], "O65": [1.16, 4.1, 10.24], "O66": [5.64, 5.45, 8.22], "O67": [8.44, 1.53, 4.71], "O68": [5.61, 9.82, 0.44], "O69": [3.46, 6.46, 3.61], "O70": [-0.24, 8.7, 0.62], "O71": [7.01, 5.95, 2.56], "O72": [1.09, 4.65, 2.64], "O73": [3.33, 3.12, 8.55], "O74": [2.4, 1.25, 7.08], "O75": [1.44, 8.68, 6.45], "O76": [8.18, 8.29, 9.41], "O77": [8.15, 6.2, 7.97], "O78": [7.16, 3.35, 1.19], "O79": [6.3, 2.51, 3.73], "O80": [7.91, 8.2, 1.21], "O81": [7.03, 3.76, 5.82], "O82": [9.57, 8.8, 6.56], "O83": [0.73, 0.12, 2.37], "O84": [0.29, 2.5, 1.15], "O85": [4.73, 2.02, 1.36], "O86": [9.45, 0.06, -0.01], "O87": [5.92, 10.25, 5.67], "O88": [3.42, 6.95, 6.39], "O89": [2.99, 6.09, 9.05], "O90": [5.65, 2.14, 7.56], "O91": [9.93, 6.18, 9.88], "O92": [-0.16, 1.77, 6.82], "O93": [1.49, 4.33, 7.38], "O94": [4.53, 2.18, 5.2], "O95": [6.24, 8.18, 3.67], "O96": [9.89, 1.83, 9.33], "O97": [4.4, 0.63, 9.7], "O98": [8.98, 3.76, 2.75], "O99": [2.82, 10.04, 1.22], "O100": [1.99, 10.06, 8.61], "O101": [8.11, 1.12, 7.39], "O102": [6.15, 7.59, 7.14], "O103": [7.46, 5.95, 10.43], "O104": [1.76, 1.18, 10.21], "O105": [3.13, 8.56, 10.18], "O106": [1.31, 8.53, 3.74], "O107": [0.9, 7.92, 9.18], "O108": [0.13, 2.37, 3.92], "O109": [3.63, 9.02, 4.52], "O110": [5.69, 5.81, 4.9], "O111": [8.69, 6.62, 4.74], "O112": [4.43, 4.34, 6.48]}}, "gap_in_hse06_ev": 5.89, "gap_in_r2scan_ev": 4.81, "levels": [{"charges": "+2/+1", "above_valence_edge_in_hse06_ev": 1.64, "below_conduction_edge_in_hse06_ev": 4.25, "above_valence_edge_in_r2scan_ev": 0.49}, {"charges": "+1/0", "above_valence_edge_in_hse06_ev": 0.64, "below_conduction_edge_in_hse06_ev": 5.24, "above_valence_edge_in_r2scan_ev": 0.07}, {"charges": "+2/0", "above_valence_edge_in_hse06_ev": 1.14, "below_conduction_edge_in_hse06_ev": 4.75, "above_valence_edge_in_r2scan_ev": 0.28}], "vertical_levels": [{"from_charge": "+2", "to_charge": "+1", "above_valence_edge_in_hse06_ev": 5.72, "below_conduction_edge_in_hse06_ev": 0.17}, {"from_charge": "+1", "to_charge": "0", "above_valence_edge_in_hse06_ev": 2.11, "below_conduction_edge_in_hse06_ev": 3.77}], "u_by_charge_in_hse06_ev": {"+1": -1.0}, "states_in_hse06": [{"charge": "+2", "unpaired_electrons": 0, "carriers": "bound", "lowest_of_the_charges_tried_at_fermi_levels": "below 1.14 eV", "correction_included_in_hse06_ev": 0.45, "new_bonds_between_anions": ["O100–O104 at 1.47 Å"], "trapped_pairs": [{"what": "two holes, in a new bond", "mainly_on": [{"atom": "O100", "bonds": "O at 1.47, Al at 1.98, Hf at 2.23 Å"}, {"atom": "O104", "bonds": "O at 1.47, Al at 1.80, Al at 1.80 Å"}]}], "other_minima": [{"uncorrected_energy_over_this_in_hse06_ev": 0.72, "unpaired_electrons": 0}], "unpaired_electrons_tried_in_either_method": [0], "starts": {"HSE06": 2, "r²SCAN": 16}, "largest_force_ev_per_angstrom": 0.035, "relaxed_positions_of_atoms_that_moved_over_0.15_angstrom": {"Al2": [3.02, 1.36, 8.95], "Al6": [5.59, 9.3, 7.17], "Al22": [0.48, 2.63, 10.45], "Hf35": [10.49, 7.7, 4.82], "Hf37": [1.34, 8.95, 11.03], "Hf38": [2.28, 10.13, 3.43], "Hf41": [9.75, 7.73, 8.08], "O46": [9.56, 3.95, -0.29], "O48": [1.93, 6.87, 0.62], "O52": [9.91, 9.89, 8.3], "O53": [1.21, 6.37, 4.93], "O60": [4.0, 9.28, 7.93], "O61": [0.7, 0.12, 5.04], "O70": [-0.35, 8.62, 0.71], "O74": [2.46, 1.08, 7.31], "O82": [9.69, 8.74, 6.29], "O91": [10.01, 6.29, 9.78], "O99": [2.84, 9.92, 1.42], "O100": [1.42, 10.81, 9.81], "O104": [1.9, 1.53, 10.34], "O107": [0.91, 8.39, 9.03], "O111": [8.72, 6.51, 4.63]}}, {"charge": "+1", "unpaired_electrons": 1, "carriers": "bound", "correction_included_in_hse06_ev": 0.13, "atoms_with_most_spin": [{"atom": "O107", "spin": 0.63, "bonds": "Hf at 2.06, Hf at 2.17, Hf at 2.19 Å"}, {"atom": "O91", "spin": 0.22, "bonds": "Al at 1.86, Al at 1.96, Hf at 2.26, Hf at 2.27 Å"}], "other_minima": [{"uncorrected_energy_over_this_in_hse06_ev": 0.16, "unpaired_electrons": 1}, {"uncorrected_energy_over_this_in_hse06_ev": 0.27, "unpaired_electrons": 1}], "unpaired_electrons_tried_in_either_method": [1], "starts": {"HSE06": 6, "r²SCAN": 8}, "largest_force_ev_per_angstrom": 0.042, "relaxed_positions_of_atoms_that_moved_over_0.15_angstrom": {"Hf41": [9.68, 7.68, 8.07]}}, {"charge": "0", "unpaired_electrons": 0, "lowest_of_the_charges_tried_at_fermi_levels": "above 1.14 eV", "unpaired_electrons_tried_in_either_method": [0], "starts": {"HSE06": 2, "r²SCAN": 4}, "largest_force_ev_per_angstrom": 0.046}]}